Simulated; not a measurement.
{"formula": "C18H26CuN4O4", "space_group": "P-1", "property": "relaxed structure and formation energy", "method": {"name": "r²SCAN+rVV10", "program": "dft", "known_error": "On molecular and organic crystals with hydrogen in our tests, none with a Hubbard U, it put 14 formation energies 0.1 eV per atom below their measured enthalpies, and made volumes 5% too small, on average. Its competing phases and elements may have used any of our builds. Put on one zero, their energies agreed within 0.13 meV per atom in nine of ten, but about one magnetic run in fifty ended in another state."}, "notes": ["DFT took every step of the relaxation. No distortion of lower symmetry was looked for, except any that an order of spins or orbitals brings, so the crystal may be unstable against one.", "The hull is built from a list of measured and predicted phases of these elements, in the same method. Most of those were relaxed by a learned potential and then loosely by DFT, which in a few left the potential's cell as it was.", "In our tests the cohesive energies of 22 transition metals missed by 0.4 eV per atom on average, and a compound carries its elements' errors in proportion.", "The formation energy leaves out zero-point energy, which matters with so much hydrogen.", "The cohesive energy is relative to free atoms, and not to free molecules.", "An organic compound can lie far above the hull and still keep, since its bonds change only over high barriers.", "The groups are judged by their atoms' distances, and leave out bonds to metals.", "A label such as N1 counts that element's sites, in the structure's order.", "The formation energy is relative to N₂ molecules, H₂ molecules, fcc Cu, graphite and O₂ molecules.", "Our list of phases has no other structure of this formula, so none was compared.", "r²SCAN binds monovalent Cu in oxides too weakly against divalent Cu and the metal, by about 0.1 eV for each Cu atom in our test against measurement. So it makes Cu₂O unstable against CuO and Cu, though the real one is stable.", "Without a U, the gap in r²SCAN+rVV10 of a compound with moments on an open d shell can be several times too narrow.", "r²SCAN+rVV10 can choose the wrong magnetic order, or give one to a crystal that really has none."], "caution": "Some of these results are doubtful; see the notes after them.", "structure": {"cell": {"a": 7.896, "b": 7.425, "c": 7.912, "alpha": 93.67, "beta": 99.73, "gamma": 92.12}, "sites": [["N", "2i", 0.1714, 0.8474, 0.9085], ["N", "2i", 0.4648, 0.4728, 0.275], ["H", "2i", -0.0255, 0.6195, 0.4092], ["H", "2i", 0.044, 0.6093, 0.9429], ["H", "2i", 0.0522, 0.1703, 0.4832], ["H", "2i", 0.1553, 0.7452, 0.5371], ["H", "2i", 0.2465, 0.4103, 0.8402], ["H", "2i", 0.2293, 0.335, 0.1649], ["H", "2i", 0.2227, 0.4934, 0.3416], ["H", "2i", 0.3116, 0.2806, 0.3752], ["H", "2i", 0.3233, 0.0667, 0.8693], ["H", "2i", 0.3817, 0.2874, 0.6644], ["H", "2i", 0.406, 0.7242, 0.376], ["H", "2i", 0.4511, 0.1073, 0.2307], ["H", "2i", 0.4444, 0.7248, 0.1623], ["Cu", "1a", 0, 0, 0], ["C", "2i", 0.0348, 0.7534, 0.4484], ["C", "2i", 0.0627, 0.8549, 0.2957], ["C", "2i", 0.1557, 0.6659, 0.8993], ["C", "2i", 0.2721, 0.5545, 0.8414], ["C", "2i", 0.2986, 0.3909, 0.2903], ["C", "2i", 0.3126, 0.9207, 0.8603], ["C", "2i", 0.4194, 0.6304, 0.7879], ["C", "2i", 0.4384, 0.8216, 0.8031], ["C", "2i", 0.5153, 0.3314, 0.7132], ["O", "2i", 0.045, 0.1855, 0.8447], ["O", "2i", 0.179, 0.9747, 0.3087]], "relaxed_in": "r²SCAN+rVV10", "before_relaxation": {"source": "a measured one from the Crystallography Open Database", "space_group": "P-1", "cell": {"a": 7.693, "b": 7.833, "c": 8.221, "alpha": 90.7, "beta": 96.99, "gamma": 92.95}, "sites": [["N", "2i", 0.1707, 0.8468, 0.9136], ["N", "2i", 0.476, 0.4759, 0.2651], ["H", "2i", 0.0228, 0.6509, 0.4233], ["H", "2i", 0.0425, 0.6319, 0.9465], ["H", "2i", 0.0527, 0.1862, 0.5051], ["H", "2i", 0.1487, 0.7899, 0.5188], ["H", "2i", 0.2262, 0.4479, 0.8522], ["H", "2i", 0.2309, 0.3797, 0.2128], ["H", "2i", 0.2533, 0.4992, 0.3633], ["H", "2i", 0.3208, 0.3177, 0.3754], ["H", "2i", 0.3391, 0.0251, 0.8601], ["H", "2i", 0.3755, 0.307, 0.6988], ["H", "2i", 0.4336, 0.7144, 0.337], ["H", "2i", 0.4568, 0.1385, 0.2331], ["H", "2i", 0.4783, 0.6993, 0.1517], ["Cu", "1a", 0, 0, 0], ["C", "2i", 0.0412, 0.7708, 0.444], ["C", "2i", 0.0609, 0.8691, 0.2902], ["C", "2i", 0.1435, 0.6756, 0.9086], ["C", "2i", 0.2548, 0.5646, 0.8513], ["C", "2i", 0.3065, 0.4125, 0.3063], ["C", "2i", 0.3197, 0.9086, 0.8584], ["C", "2i", 0.4112, 0.6286, 0.7938], ["C", "2i", 0.4403, 0.8082, 0.8014], ["C", "2i", 0.4945, 0.3391, 0.7363], ["O", "2i", 0.0505, 0.1711, 0.8358], ["O", "2i", 0.1766, 0.9856, 0.2886]]}}, "values": {"formation_energy_eV_per_atom": -0.234, "energy_above_hull_meV_per_atom": 159, "cohesive_energy_eV_per_atom": 4.65, "band_gap_eV": 1.81, "gap_is_direct": false, "least_direct_gap_eV": 2.14, "density_g_per_cm3": 1.55, "volume_Å3_per_atom": 8.6, "magnetic_order": "ferromagnetic", "kind_of_order_is_decided_in_this_method": false, "net_moment_μB_per_formula_unit": 1.0, "covalent_groups_of_non_metals_per_formula_unit": {"C7H10N2": 2, "C2H3O2": 2}, "dimensions_of_bonding": 0, "is_polar": false, "nearest_neighbours_Å": {"H–C": 1.08, "C–O": 1.24, "N–C": 1.34, "Cu–O": 1.97}, "neighbours": {"N1": "2 C at 1.34 and 1.35 Å (117° apart) and 1 Cu at 1.99 Å", "N2": "3 C (1 at 1.35 and 2 at 1.45 Å)", "H1, H2, H3, H4, H5, H6, H7, H8, H9, H10, H11, H12 and H13": "1 C at 1.08 to 1.10 Å", "Cu": "4 O (2 at 1.97 and 2 at 2.63 Å) and 2 N at 1.99 Å [CuO₂N₂ square]", "C1": "3 H (2 at 1.09 and 1 at 1.10 Å) and 1 C at 1.51 Å", "C2": "2 O at 1.24 and 1.29 Å (123° apart) and 1 C at 1.51 Å", "C3 and C6": "1 H at 1.08 Å, 1 N at 1.34 to 1.35 Å and 1 C at 1.37 to 1.38 Å (N–C–C 124°)", "C4 and C8": "1 H at 1.08 Å and 2 C at 1.37 to 1.42 Å (C–C–C 119 to 120°)", "C5 and C9": "3 H at 1.09 to 1.10 Å and 1 N at 1.45 Å", "C7": "1 N at 1.35 Å and 2 C at 1.41 and 1.42 Å", "O1": "1 C at 1.29 Å and 1 Cu at 1.97 Å (C–O–Cu 105°)", "O2": "1 C at 1.24 Å and 1 Cu at 2.63 Å (C–O–Cu 76°)"}, "shortest_distances_of_other_pairs_Å": {"Cu–C": 2.62}, "lowest_mixture_of_other_formulas": [{"formula": "NH3·H2O", "space_group": "Pbca", "share_of_atoms": 0.528, "formation_energy_eV_per_atom": -0.675}, {"formula": "C", "share_of_atoms": 0.311}, {"formula": "CH4", "space_group": "I-43m", "share_of_atoms": 0.141, "formation_energy_eV_per_atom": -0.258, "structure_is_from": "the Materials Project"}, {"formula": "Cu", "share_of_atoms": 0.019}], "energy_above_that_mixture_meV_per_atom": 159}, "measured": ["Measured at 180 K: a = 7.693 Å, b = 7.833 Å, c = 8.221 Å, α = 90.70°, β = 96.99° and γ = 92.95° (Benslimane et al., Acta Crystallographica E, 2011; COD 2229246). The relaxed volume is 7.2% smaller. In the measured cell, the relaxed fractional coordinates put every atom but H within 0.28 Å of its measured place, and every H within 0.53 Å. A measured place of H is often rough, above all where it was found with X-rays, which hardly see H and put it too near the atom that it is bonded to."], "notes_on_the_results": {"notes": ["Another state ties with parallel spins, which are shown by convention.", "Its volume ends 7% smaller than in the measured structure from which it began. The calculation leaves out thermal and zero-point expansion.", "The strongest bonds, judged by their lengths, form separate CuC₁₈O₄N₄H₂₆ groups, and the shortest contact between those is H–H at 2.06 Å. Between atoms other than H it is C–O at 3.22 Å.", "Started from a learned potential's guess instead, DFT ends with 12 of the 53 atoms over 0.15 Å from the places that are given, by up to 1.33 Å for H, in a cell that is strained by up to 3%. That is 17 meV lower for all 53 atoms together.", "The magnetic order is undecided, since the lowest states are too close to rank with confidence. The spins lie 7.4 Å or more apart and hardly couple, so they would be paramagnetic at all but the lowest temperatures.", "The gap depends on the order: in r²SCAN+rVV10 and on the same k-points, another state, with opposed spins and no net moment, has a gap that is 0.06 eV wider.", "The band gap runs from the top of the valence bands at the zone-boundary point k = (0.5, 0, −0.5) in the majority spin to the bottom of the conduction bands at the zone-boundary point k = (0, 0.5, 0) in the other. The least direct gap within one spin lies at the zone-boundary point k = (0, 0.5, 0). Here k is in the reciprocal axes of the conventional cell."]}, "run_times": {"relaxation_and_ground_state": ["The learned potential PET-MAD, first guess at the structure, which DFT may not use (53 atoms): 44 s on 4 vCPUs (AMD EPYC).", "r²SCAN+rVV10 single point, 41 runs: from 6 s (53 atoms, 3×3×3 k-mesh, light settings) to 56 s (106 atoms, 60 k-points, spin-polarised, light settings) on 16 vCPUs, summing to 13 min.", "r²SCAN+rVV10 relaxation, 13 runs (spin-polarised): from 15 s (53 atoms, 3×3×3 k-mesh, 2 steps) to 2.1 min (106 atoms, 12 k-points, 16 steps) on 16 vCPUs, summing to 9.7 min.", "r²SCAN+rVV10 single point with band energies, 2 runs (53 atoms, 90 k-points, spin-polarised): 49 s (bands at 59 k-points) and 53 s (bands at 95 k-points) on 16 vCPUs (AMD EPYC).", "Together these used 6.5 vCPU-hours."]}}